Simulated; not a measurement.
{"formula": "Au3F8", "space_group": "P2_1/c", "property": "relaxed structure and formation energy", "method": {"name": "r²SCAN+rVV10", "program": "our DFT code", "known_error": "On layered crystals in our tests, it missed measured formation enthalpies by 0.08 eV per atom and volumes by 1.9% on average; but in 131 F-rich crystals, r²SCAN+rVV10, mostly without a U, made every volume smaller than the measured one, by 6% on average. Its competing phases and elements may have used any of our builds. Put on one zero, their energies agreed within 0.13 meV per atom in nine of ten, but about one magnetic run in fifty ended in another state."}, "notes": ["The values with spin–orbit coupling rest on a further run, with no atom moved and the spins started along c. All the others leave it out. In our tests on six compounds, our DFT code and VASP differed by 0.01 eV per atom on average in the coupling's effect on the formation energy.", "The hull is built from a list of measured and predicted phases of these elements, in the same method. Most of those were relaxed by a learned potential and then loosely by DFT, which in a few left the potential's cell as it was.", "In our tests the cohesive energies of 22 transition metals missed by 0.4 eV per atom on average, and a compound carries its elements' errors in proportion.", "A label such as Au1 counts that element's sites, in the structure's order.", "The formation energy is relative to fcc Au and F₂ molecules.", "Our list of phases has no other structure of this formula, so none was compared.", "Without a U, the gap in r²SCAN+rVV10 of a compound with moments on an open d shell can be several times too narrow.", "r²SCAN+rVV10 can choose the wrong magnetic order, or give one to a crystal that really has none."], "caution": "Some of these results are doubtful; see the notes after them.", "values": {"formation_energy_eV_per_atom": -1.138, "energy_above_hull_meV_per_atom": 0, "cohesive_energy_eV_per_atom": 2.82, "band_gap_eV": 1.16, "gap_is_direct": false, "least_direct_gap_eV": 1.41, "density_g_per_cm3": 8.01, "volume_Å3_per_atom": 14.0, "magnetic_order": "ferromagnetic", "kind_of_order_is_decided_in_this_method": false, "net_moment_μB_per_formula_unit": 1.0, "formation_energy_with_spin_orbit_eV_per_atom": -1.158, "band_gap_with_spin_orbit_eV": 1.06, "dimensions_of_bonding": 2, "is_polar": false, "nearest_neighbours_Å": {"Au–F": 1.91}, "neighbours": {"Au1": "6 F (2 at 2.11, 2 at 2.16 and 2 at 2.62 Å) [AuF₄ square, angles 84 to 96°; 2 more F at 2.96 Å]", "Au2": "4 F (1 at 1.91, 1 at 1.92 and 2 at 1.97 Å) [AuF₄ square]", "F1": "2 Au at 1.97 and 2.16 Å (118° apart)", "F2": "2 Au at 1.97 and 2.11 Å (123° apart)", "F3": "2 Au at 1.91 and 2.62 Å (122° apart)", "F4": "1 Au at 1.92 Å"}, "shortest_distances_of_other_pairs_Å": {"Au–Au": 3.54}, "lowest_mixture_of_other_formulas": [{"formula": "AuF3", "space_group": "P6_122", "share_of_atoms": 0.97, "formation_energy_eV_per_atom": -1.153, "structure_is_from": "the Materials Project"}, {"formula": "Au", "share_of_atoms": 0.03}], "energy_above_that_mixture_meV_per_atom": -20}, "measured": ["Measured at an unlisted temperature: a = 5.272 Å, b = 10.708 Å, c = 7.747 Å and β = 132.25° (Schmidt and Müller, Zeitschrift für anorganische und allgemeine Chemie, 1999; COD 1510498). The relaxed volume is 4.9% smaller. In the measured cell, the relaxed fractional coordinates put every atom within 0.14 Å of its measured place.", "Measured: volume 14.71 Å³/atom (diffraction)."], "structure": {"cell": {"a": 5.117, "b": 10.645, "c": 7.63, "beta": 132.19}, "sites": [["Au", "2a", 0, 0, 0], ["Au", "4e", 0.1346, 0.1805, 0.4523], ["F", "4e", 0.0545, 0.6553, 0.7052], ["F", "4e", 0.1832, 0.5976, 0.3599], ["F", "4e", 0.3384, 0.0223, 0.6067], ["F", "4e", 0.4178, 0.2306, 0.2468]], "relaxed_in": "r²SCAN+rVV10", "before_relaxation": {"source": "a measured one from the Crystallography Open Database", "space_group": "P2_1/c", "cell": {"a": 5.272, "b": 10.708, "c": 7.747, "beta": 132.25}, "sites": [["Au", "2a", 0, 0, 0], ["Au", "4e", 0.1505, 0.1804, 0.4621], ["F", "4e", 0.0374, 0.6561, 0.6881], ["F", "4e", 0.1481, 0.5998, 0.3451], ["F", "4e", 0.3476, 0.0243, 0.6109], ["F", "4e", 0.4232, 0.2345, 0.2515]]}}, "notes_on_the_results": {"notes": ["DFT reaches this structure both by itself and after a learned potential has taken the relaxation's first steps. No distortion of lower symmetry was looked for, except any that an order of spins or orbitals brings, so the crystal may be unstable against one.", "The lowest orders that were compared lie within 1 meV per magnetic atom of each other, so in this method the crystal would order only below about 10 K, if at all, unless other pairs of spins couple more strongly.", "Through its 6 F, Au1 shares corners with 6 Au (Au–F–Au 118 to 123°). Through its 4 F, Au2 shares corners with 3 Au (Au–F–Au 118 to 123°).", "The strongest bonds, judged by their lengths, form layers, and the shortest contact between those is Au–F at 2.62 Å.", "The magnetic order is undecided, since the lowest states are too close to rank with confidence.", "The gap depends on the order: in r²SCAN+rVV10 and on the same k-points, another state, with opposed spins and no net moment, has a gap that is 0.07 eV wider.", "The band gap runs from the top of the valence bands at Γ in the majority spin to the bottom of the conduction bands at a point near k = (0.14, 0, −0.46) in the other. The least direct gap within one spin lies at a point near k = (0.02, 0, 0.32). Here k is in the reciprocal axes of the conventional cell."]}, "run_times": {"relaxation_and_ground_state": ["The learned potential PET-MAD, first guess at the structure, which DFT may not use (22 atoms): 22 s on 4 vCPUs (AMD EPYC).", "Our DFT code, r²SCAN+rVV10 single point, 11 runs (spin-polarised): from 5 s (22 atoms, 32 k-points, light settings) to 28 s (44 atoms, 18 k-points, light settings) on 16 vCPUs (AMD EPYC), summing to 2.5 min.", "Our DFT code, r²SCAN+rVV10 single point (22 atoms, 36 k-points, light settings): 10 s on 4 vCPUs (AMD EPYC).", "Our DFT code, r²SCAN+rVV10 relaxation, 5 runs (spin-polarised): from 12 s (22 atoms, 18 k-points, 7 steps) to 45 s (44 atoms, 64 k-points, 2 steps) on 16 vCPUs (AMD EPYC), summing to 2.5 min.", "Our DFT code, r²SCAN+rVV10 single point with band energies, 3 runs (22 atoms, spin-polarised): from 11 s (24 k-points, bands at 22 k-points) to 31 s (128 k-points, bands at 100 k-points) on 16 vCPUs (AMD EPYC), summing to 67 s.", "Our DFT code, r²SCAN+rVV10+SOC single point with band energies (22 atoms, 24 k-points, bands at 22 k-points): 83 s on 16 vCPUs (AMD EPYC).", "Together these used 2.0 vCPU-hours."]}}